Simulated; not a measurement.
{"title": "Electromigration barriers: the Si adatom on Pd2Si(10-10)", "crystal": {"formula": "Pd2Si", "structure": "Fe2P type", "space group": "P-62m (189)", "r²SCAN conventional cell's edges in Å, and its angles": [6.471, 6.471, 3.501, 90.0, 90.0, 120.0]}, "face": "An ideal cut, bare and relaxed, with no search for a reconstruction or segregation. It has Pd and Si outermost. Of this plane's 7 ideal cuts it's the lowest in r²SCAN, at the exact composition. Those cuts are all between whole layers. A face with only part of its top layer wasn't among them, and can be lower.", "method": "Plane-wave PAW DFT, in a periodic slab of 90 atoms, 7.8 Å thick, with its lowest layers held, about 15 Å of vacuum and a dipole correction, at the perfect crystal's lattice at 0 K, with no spin–orbit coupling or zero-point energy. The learned potential PET-MAD proposed the starting structures, and gives none of the values. Structures and vibrations are r²SCAN's, without spin, with 0.25 eV of Gaussian smearing and k-points about 0.25 Å⁻¹ apart. Energies are single points on an interpolated mesh that is twice as fine, extrapolated from 0.15 eV of smearing to none, each with a search for lower electronic and magnetic states at 0.25 Å⁻¹. PBEsol and RPBE take those structures, scaled to their own volumes of the crystal. The smooth cutoff's middle is 390 eV in r²SCAN and 360 eV in the others. The vibrations of form 3, form 4 and the saddle of hop 3 were run separately, in 19 minutes on an H100, and aren't among its listed runs.", "lab_check": "This method missed its lab check. The main method differed from 11 measured barriers of a metal's own adatom, on faces of Al, Cu, Ir, Rh and W, by 22% on average (9 too high), and gave no value for 1 more. Our limit for passing is 20%. Vacancies, formation energies and compounds' faces are unchecked.", "our_tests": "In r²SCAN, on pure metals, larger slabs moved 47 defects' easiest barriers on average by 5% of their mean size (0.29 eV at most, and 8 by over 10%), their formation energies by 10% (0.22 eV, and 22), and 39 activation energies by 4% (0.28 eV, and 7). Denser k-points moved barriers and activation energies by under 1% on average, and δD's prefactor by up to twofold. Compounds' faces weren't tested so. A search can miss a lower form or route. ", "about": "As this defect travels it carries 1 Si atom with it. A migration barrier is the highest saddle of the lowest route found on which the defect advances without end, over the lowest form that has the same atoms, which needn't lie on that route. How much it carries depends on its number too, so the activation energy adds its formation energy, with atoms taken from or given to the bulk. That is an effective energy at 300 °C, with the chemical potentials that the bulk's single defects set at the exact composition. δD is its number per area in equilibrium, with its vibrations' entropy, times its diffusion coefficient and an atom's volume, on a terrace with no steps or thermal expansion. Neither δD nor the activation energy is given where it forms for under 0.15 eV in this slab, since a face with so cheap a defect wouldn't stay as it was cut. Rates are from classical harmonic transition-state theory, with the forms in equilibrium with each other, and are poor for barriers under about 0.15 eV. All methods use r²SCAN's vibrations of all the free atoms, in which any mode under 0.3 THz counts as that, but for a saddle's unstable one. Diffusion is that of a walk on the listed hops. A hop with no prefactor of its own takes that of r²SCAN's limiting one, and a form with no vibrations of its own takes the entropy of r²SCAN's lowest. The walk's count of parallel paths can be threefold off. The temperatures stand for a working chip, an accelerated test and the hottest step in making its wiring, at zero pressure. The current's force isn't calculated here. Lengths are in Å, volumes in Å³, charges in e and moments in μB. Directions have three indices. Bader charges are rough, and are left out where the program found their basins unstable.", "search": {"about": "The potential tried the extra atom's hops, alone and in exchange with a neighbour. The defect could have at most two further misplaced atoms or empty sites, within about 5 Å, and no deeper than 1.6 Å. It sought no saddle over 7 eV. r²SCAN screened the likely hops by single points, and refined the lowest routes by climbing-image elastic bands.", "on the potential": {"forms": 10, "elastic bands": 189}, "in r²SCAN": {"single points": 23, "relaxations": 7, "elastic bands": 8}}, "supercell": [[10.5036, -6.4714, 0.0], [10.5036, 6.4714, 0.0], [0.0, 0.0, 23.0]], "top layers of the clean face, in r²SCAN": {"Si": {"mean Bader charge": 0.78}, "Pd": {"mean Bader charge": -0.48}}, "forms, with energies over each method's lowest": [{"form": 1, "energy, eV": {"r²SCAN": 0.0, "PBEsol": 0.0, "RPBE": 0.0}, "in r²SCAN": {"parts": [{"part": "Si adatom", "height over the top": 1.32, "straight beneath": "no atom", "neighbours": {"Pd": "2 at 2.35, 1 at 2.43", "Si": "1 at 2.46"}, "Bader charge": 0.56}], "structure": {"elements, in order": "Si12Pd24Si19Pd36", "positions": [[0.0, 0.0, 6.8375], [12.2542, -3.2357, 8.7057], [3.5012, 0.0, 6.8375], [5.2518, 3.2357, 8.7057], [7.0024, 0.0, 6.8375], [8.753, 3.2357, 8.7057], [10.5036, 0.0, 6.8375], [12.2542, 3.2357, 8.7057], [14.0048, 0.0, 6.8375], [5.2518, -3.2357, 8.7057], [17.506, 0.0, 6.8375], [8.753, -3.2357, 8.7057], [12.2542, -1.9623, 6.5], [10.5036, -4.0921, 7.2223], [10.5036, -1.5228, 8.7057], [1.7506, 0.6888, 8.7057], [15.7554, -1.9623, 6.5], [14.0048, -4.0921, 7.2223], [14.0048, -1.5228, 8.7057], [5.2518, 0.6888, 8.7057], [8.753, 4.5091, 6.5], [7.0024, 2.3793, 7.2223], [17.506, -1.5228, 8.7057], [8.753, 0.6888, 8.7057], [12.2542, 4.5091, 6.5], [10.5036, 2.3793, 7.2223], [10.5036, 4.9486, 8.7057], [12.2542, 0.6888, 8.7057], [5.2518, -1.9623, 6.5], [14.0048, 2.3793, 7.2223], [3.5012, -1.5228, 8.7057], [15.7554, 0.6888, 8.7057], [8.753, -1.9623, 6.5], [7.0024, -4.0921, 7.2223], [7.0024, -1.5228, 8.7057], [19.2566, 0.6888, 8.7057], [10.5357, 6.4424, 10.5627], [10.4267, -3.3686, 12.483], [1.751, -0.1916, 14.3116], [3.4696, -0.0289, 10.5626], [14.0824, -3.3686, 12.483], [5.2936, -0.26, 14.2354], [7.03, -0.0149, 10.5351], [6.9359, 3.0898, 12.4923], [8.752, -0.1198, 14.2344], [10.5071, -0.0221, 10.5626], [10.5214, 3.1157, 12.4923], [12.2547, -0.1471, 14.2572], [14.0017, -0.0221, 10.5626], [13.9877, 3.1157, 12.4922], [15.7571, -0.1197, 14.2344], [17.4787, -0.0149, 10.5351], [7.0698, -3.3817, 12.4923], [19.2155, -0.2599, 14.2355], [1.7509, 1.8694, 15.6575], [10.5222, -4.119, 10.2116], [12.2543, -1.9754, 10.8969], [12.2545, -5.269, 12.1655], [10.5266, -0.9425, 12.839], [10.3106, -4.9386, 14.3839], [12.2546, -2.8176, 14.0054], [13.9865, -4.119, 10.2116], [15.7263, -2.0134, 10.8954], [5.2627, 1.1095, 12.0271], [13.9824, -0.9425, 12.8389], [3.695, 1.5328, 14.384], [15.7728, -2.6443, 14.0524], [7.0145, 2.3814, 10.2083], [8.7719, 4.5165, 10.8927], [8.7714, 1.1895, 12.0887], [17.4649, -0.9361, 12.7805], [6.946, 1.4692, 14.3312], [8.7281, 3.7442, 13.9364], [10.5072, 2.3769, 10.2104], [12.2544, 4.5066, 10.891], [12.2544, 1.1761, 12.0827], [10.5215, 5.5552, 12.8384], [10.5182, 1.4874, 14.3555], [12.2546, 3.7617, 14.0121], [14.0015, 2.3769, 10.2103], [5.2332, -1.955, 10.8927], [15.7376, 1.1895, 12.0887], [3.4839, -0.9162, 12.8384], [13.9911, 1.4875, 14.3554], [5.2775, -2.7272, 13.9363], [6.9905, -4.09, 10.2083], [8.7825, -2.0135, 10.8954], [8.7425, -5.3619, 12.0272], [7.0442, -0.9362, 12.7804], [17.5633, 1.4693, 14.3314], [8.7363, -2.6442, 14.0527]]}}}, {"form": 2, "energy, eV": {"r²SCAN": 0.28, "PBEsol": 0.36, "RPBE": 0.22}, "in r²SCAN": {"parts": [{"part": "Si adatom", "height over the top": 1.22, "straight beneath": "Pd, 2.8 down", "neighbours": {"Si": "1 at 2.39, 1 at 2.42", "Pd": "1 at 2.58, 1 at 2.73, 1 at 2.85, 1 at 3.00"}}]}}, {"form": 3, "energy, eV": {"r²SCAN": 0.28, "PBEsol": 0.29, "RPBE": 0.17}, "in r²SCAN": {"parts": [{"part": "Si on Pd's site", "site's depth under the top": 0.4}, {"part": "Pd adatom", "height over the top": 1.07, "straight beneath": "Pd, 2.7 down", "neighbours": {"Si": "1 at 2.36, 1 at 2.38, 1 at 2.47", "Pd": "1 at 2.69, 1 at 2.97, 1 at 2.99"}}], "the parts' distances from each other, from an antisite's lattice site": [2.55], "other atoms far off any site, with that distance": [["Pd", 1.16], ["Si", 0.98], ["Si", 0.82]], "its vibrations' entropy over form 1's, in k": 0.9, "its share of these defects at 300 °C": 0.02}}, {"form": 4, "energy, eV": {"r²SCAN": 0.31, "PBEsol": 0.25, "RPBE": 0.18}, "in r²SCAN": {"parts": [{"part": "Si on Pd's site", "site's depth under the top": 0.4}, {"part": "Pd adatom", "height over the top": 1.14, "straight beneath": "Pd, 2.7 down", "neighbours": {"Si": "1 at 2.34, 1 at 2.38, 1 at 2.45", "Pd": "1 at 2.73"}}], "the parts' distances from each other, from an antisite's lattice site": [2.61], "other atoms far off any site, with that distance": [["Si", 0.7], ["Pd", 0.63]], "note": "It lies at a hop's highest point, with one unstable vibration, and so isn't counted as a resting form."}}, {"form": 5, "energy, eV": {"r²SCAN": 0.4, "PBEsol": 0.35, "RPBE": 0.37}, "in r²SCAN": {"parts": [{"part": "Si adatom", "height over the top": 1.21, "straight beneath": "no atom", "neighbours": {"Pd": "2 at 2.32, 1 at 2.40"}}]}}], "hops, with energies likewise": [{"hop": 1, "from form": 4, "to form": 3, "moves": ["Pd goes 0.55 Å, from Pd's site to off the sites"], "saddle, eV": {"r²SCAN": 0.31, "PBEsol": 0.25, "RPBE": 0.18}, "note": "Its highest point is an end."}, {"hop": 2, "from form": 5, "to form": 2, "moves": ["Si goes 1.62 Å"], "saddle, eV": {"r²SCAN": 0.54, "PBEsol": 0.46, "RPBE": 0.47}}, {"hop": 3, "from form": 4, "to form": 5, "moves": ["Pd goes 2.4 Å, from off the sites to Pd's site", "Si goes 2.11 Å, from Pd's site to off the sites"], "saddle, eV": {"r²SCAN": 0.56, "PBEsol": 0.52, "RPBE": 0.49}, "r²SCAN Vineyard prefactor from form 1, THz": 10.0}, {"hop": 4, "from form": 3, "to form": 3, "moves": ["Pd goes 2.65 Å", "Pd goes 1.14 Å, from off the sites to Pd's site", "Pd goes 1.14 Å, from Pd's site to off the sites"], "saddle, eV": {"PBEsol": 0.84, "RPBE": 0.6}, "r²SCAN Vineyard prefactor from form 1, THz": 1.0}, {"hop": 5, "from form": 1, "to form": 5, "moves": ["Si goes 2.46 Å"], "saddle, eV": {"r²SCAN": 0.87, "PBEsol": 0.86, "RPBE": 0.81}, "r²SCAN Vineyard prefactor from form 1, THz": 18.0}, {"hop": 6, "from form": 2, "to form": 1, "moves": ["Si goes 2.47 Å, from Si's site to off the sites", "Si goes 2.41 Å, from off the sites to Si's site"], "saddle, eV": {"r²SCAN": 0.85, "PBEsol": 0.88, "RPBE": 0.77}, "r²SCAN Vineyard prefactor from form 1, THz": 17.0}], "directions": {"along [001]": {"the hops in one period of r²SCAN's route, each in some orientation and sense": [4, 1, 3, 3, 1], "limiting hop": {"r²SCAN": 4, "PBEsol": 4, "RPBE": 4}, "migration barrier, eV": {"PBEsol": 0.84, "RPBE": 0.6}, "form 1 isn't on this route, whose barrier from its own lowest form is, in eV": {"r²SCAN": 0.52, "PBEsol": 0.6, "RPBE": 0.43}, "activation energy, with its formation, eV": {"r²SCAN": 1.44, "PBEsol": 1.63, "RPBE": 1.29, "spread": "0.35 eV, or 24% of their mean size"}, "rates": {"r²SCAN unstable mode, i THz": 1.3, "r²SCAN Vineyard prefactor from form 1, in the fixed cell, THz": 1.0, "log10 of the passages over one such saddle each way, per second, over the number of defects in the lowest form": {"100 °C": {"r²SCAN": 1.3, "PBEsol": 0.6, "RPBE": 3.9, "spread": 3.3}, "300 °C": {"r²SCAN": 5.0, "PBEsol": 4.6, "RPBE": 6.8, "spread": 2.2}, "400 °C": {"r²SCAN": 6.1, "PBEsol": 5.7, "RPBE": 7.5, "spread": 1.8}}}, "log10 of the defect's own diffusion coefficient at 300 °C, in cm²/s": {"r²SCAN": -9.1, "PBEsol": -9.3, "RPBE": -8.1}, "log10 of δD, in cm³/s": {"100 °C": {"r²SCAN": -31.5, "PBEsol": -33.0, "RPBE": -29.9, "spread": 3.1}, "300 °C": {"r²SCAN": -24.2, "PBEsol": -25.0, "RPBE": -23.5, "spread": 1.5}, "400 °C": {"r²SCAN": -22.3, "PBEsol": -22.9, "RPBE": -21.7, "spread": 1.2}}, "limiting saddle, in r²SCAN": {"moving atoms": [{"element": "Pd", "off the straight line": 0.18, "neighbours": {"Si": "1 at 2.27, 1 at 2.30", "Pd": "2 at 2.88"}, "Bader charge": -0.53}, {"element": "Pd", "off the straight line": 0.06, "neighbours": {"Si": "1 at 2.38, 1 at 2.44, 2 at 2.68, 1 at 2.77", "Pd": "2 at 2.81, 1 at 2.84, 1 at 2.88, 1 at 2.96, 1 at 2.98, 1 at 3.00, 1 at 3.02"}, "Bader charge": -0.39}, {"element": "Pd", "off the straight line": 0.06, "neighbours": {"Si": "1 at 2.38, 1 at 2.44, 2 at 2.68, 1 at 2.77", "Pd": "2 at 2.81, 1 at 2.84, 1 at 2.88, 1 at 2.96, 1 at 2.98, 1 at 3.00, 1 at 3.02"}, "Bader charge": -0.39}], "structure": {"elements, in order": "Si12Pd24Si19Pd36", "positions": [[0.0, 0.0, 6.8375], [12.2542, -3.2357, 8.7057], [3.5012, 0.0, 6.8375], [5.2518, 3.2357, 8.7057], [7.0024, 0.0, 6.8375], [8.753, 3.2357, 8.7057], [10.5036, 0.0, 6.8375], [12.2542, 3.2357, 8.7057], [14.0048, 0.0, 6.8375], [5.2518, -3.2357, 8.7057], [17.506, 0.0, 6.8375], [8.753, -3.2357, 8.7057], [12.2542, -1.9623, 6.5], [10.5036, -4.0921, 7.2223], [10.5036, -1.5228, 8.7057], [1.7506, 0.6888, 8.7057], [15.7554, -1.9623, 6.5], [14.0048, -4.0921, 7.2223], [14.0048, -1.5228, 8.7057], [5.2518, 0.6888, 8.7057], [8.753, 4.5091, 6.5], [7.0024, 2.3793, 7.2223], [17.506, -1.5228, 8.7057], [8.753, 0.6888, 8.7057], [12.2542, 4.5091, 6.5], [10.5036, 2.3793, 7.2223], [10.5036, 4.9486, 8.7057], [12.2542, 0.6888, 8.7057], [5.2518, -1.9623, 6.5], [14.0048, 2.3793, 7.2223], [3.5012, -1.5228, 8.7057], [15.7554, 0.6888, 8.7057], [8.753, -1.9623, 6.5], [7.0024, -4.0921, 7.2223], [7.0024, -1.5228, 8.7057], [19.2566, 0.6888, 8.7057], [10.432, 6.4311, 10.5534], [10.5306, -3.322, 12.4029], [1.7506, -0.3542, 14.1679], [3.5729, -0.0403, 10.5534], [13.9777, -3.322, 12.4029], [5.2419, 0.0413, 14.2831], [6.9478, -0.0009, 10.5314], [7.1883, 3.1174, 12.5267], [8.7503, -0.34, 14.1734], [10.5979, -0.066, 10.5974], [10.2154, 3.1274, 12.5085], [12.2541, 0.9586, 14.4012], [13.9104, -0.0661, 10.5974], [14.293, 3.1274, 12.5085], [15.7582, -0.3399, 14.1732], [17.5606, -0.0009, 10.5314], [6.8166, -3.354, 12.5267], [19.2666, 0.0413, 14.2831], [12.2542, -2.8813, 14.2954], [10.4903, -4.1023, 10.171], [12.2543, -2.0414, 10.9241], [12.2542, -5.5297, 11.8653], [10.7751, -0.9965, 13.1076], [10.7871, -4.8875, 14.2529], [14.0182, -4.1023, 10.1709], [15.6456, -1.8881, 10.9431], [5.1988, 1.2495, 12.1323], [13.7331, -0.9965, 13.108], [3.2176, 1.5839, 14.2529], [15.7975, -2.7538, 13.8614], [6.9714, 2.3974, 10.2475], [8.7567, 4.4546, 10.8818], [8.8128, 0.9493, 11.946], [17.5899, -0.9041, 12.7805], [7.1512, 1.4977, 14.2947], [8.6723, 3.9542, 14.2351], [10.5198, 2.385, 10.2302], [12.2542, 4.5777, 10.8937], [12.2542, 1.1238, 12.0048], [10.4223, 5.5226, 12.8607], [10.0776, 1.6055, 14.3837], [12.2542, 3.5302, 13.7507], [13.9886, 2.385, 10.2302], [5.2481, -2.0168, 10.8818], [15.6956, 0.9492, 11.946], [3.5825, -0.9488, 12.8607], [14.4307, 1.6054, 14.3837], [5.3325, -2.5173, 14.235], [7.0333, -4.074, 10.2475], [8.8627, -1.8881, 10.9431], [8.8061, -5.2219, 12.1322], [6.9186, -0.9041, 12.7805], [17.3572, 1.4977, 14.2947], [8.711, -2.7538, 13.8616], [12.2544, -0.9759, 15.5795]]}}}, "across [001]": {"the hops in one period of r²SCAN's route, each in some orientation and sense": [5, 2, 6], "limiting hop": {"r²SCAN": 5, "PBEsol": 6, "RPBE": 5}, "migration barrier, eV": {"r²SCAN": 0.87, "PBEsol": 0.88, "RPBE": 0.81, "spread": "0.07 eV, or 8% of their mean size"}, "activation energy, with its formation, eV": {"r²SCAN": 1.52, "PBEsol": 1.67, "RPBE": 1.5, "spread": "0.17 eV, or 11% of their mean size"}, "rates": {"r²SCAN unstable mode, i THz": 2.7, "r²SCAN Vineyard prefactor from form 1, in the fixed cell, THz": 18.0, "prefactor in a method with another limiting hop or lowest form, from r²SCAN's vibrations of those, as used, THz": {"PBEsol": 17.0}, "log10 of the passages over one such saddle each way, per second, over the number of defects in the lowest form": {"100 °C": {"r²SCAN": 1.5, "PBEsol": 1.3, "RPBE": 2.3, "spread": 1.0}, "300 °C": {"r²SCAN": 5.6, "PBEsol": 5.5, "RPBE": 6.1, "spread": 0.6}, "400 °C": {"r²SCAN": 6.7, "PBEsol": 6.6, "RPBE": 7.2, "spread": 0.6}}}, "log10 of the defect's own diffusion coefficient at 300 °C, in cm²/s": {"r²SCAN": -8.7, "PBEsol": -8.8, "RPBE": -8.2}, "log10 of δD, in cm³/s": {"100 °C": {"r²SCAN": -31.2, "PBEsol": -32.6, "RPBE": -30.9, "spread": 1.7}, "300 °C": {"r²SCAN": -23.8, "PBEsol": -24.6, "RPBE": -23.6, "spread": 1.0}, "400 °C": {"r²SCAN": -21.9, "PBEsol": -22.4, "RPBE": -21.7, "spread": 0.7}}, "limiting saddle, in r²SCAN": {"moving atoms": [{"element": "Si", "off the straight line": 0.39, "neighbours": {"Pd": "1 at 2.28, 1 at 2.29, 1 at 3.26"}, "Bader charge": 0.71}], "structure": {"elements, in order": "Si12Pd24Si19Pd36", "positions": [[0.0, 0.0, 6.8375], [12.2542, -3.2357, 8.7057], [3.5012, 0.0, 6.8375], [5.2518, 3.2357, 8.7057], [7.0024, 0.0, 6.8375], [8.753, 3.2357, 8.7057], [10.5036, 0.0, 6.8375], [12.2542, 3.2357, 8.7057], [14.0048, 0.0, 6.8375], [5.2518, -3.2357, 8.7057], [17.506, 0.0, 6.8375], [8.753, -3.2357, 8.7057], [12.2542, -1.9623, 6.5], [10.5036, -4.0921, 7.2223], [10.5036, -1.5228, 8.7057], [1.7506, 0.6888, 8.7057], [15.7554, -1.9623, 6.5], [14.0048, -4.0921, 7.2223], [14.0048, -1.5228, 8.7057], [5.2518, 0.6888, 8.7057], [8.753, 4.5091, 6.5], [7.0024, 2.3793, 7.2223], [17.506, -1.5228, 8.7057], [8.753, 0.6888, 8.7057], [12.2542, 4.5091, 6.5], [10.5036, 2.3793, 7.2223], [10.5036, 4.9486, 8.7057], [12.2542, 0.6888, 8.7057], [5.2518, -1.9623, 6.5], [14.0048, 2.3793, 7.2223], [3.5012, -1.5228, 8.7057], [15.7554, 0.6888, 8.7057], [8.753, -1.9623, 6.5], [7.0024, -4.0921, 7.2223], [7.0024, -1.5228, 8.7057], [19.2566, 0.6888, 8.7057], [10.4731, 6.4452, 10.5533], [10.5602, -3.3538, 12.4933], [1.7768, -0.285, 14.2092], [3.5383, -0.0247, 10.5346], [13.956, -3.3357, 12.4446], [5.2318, -0.122, 14.2691], [6.9904, -0.02, 10.5548], [6.9834, 3.1223, 12.5244], [8.7483, -0.1738, 14.2298], [10.5095, -0.0157, 10.5506], [10.4437, 3.1184, 12.4845], [12.259, -0.0445, 14.2799], [13.991, -0.0057, 10.5342], [14.0793, 3.1028, 12.4858], [15.7316, -0.1893, 14.2585], [17.5291, -0.0314, 10.5676], [6.9567, -3.3577, 12.5036], [19.2791, -0.0523, 14.2617], [2.6947, 2.9545, 15.976], [10.4882, -4.1062, 10.211], [12.245, -2.0511, 10.9272], [12.2797, -5.3822, 11.9979], [10.5333, -0.9001, 12.8069], [10.6888, -4.9584, 14.3456], [12.2947, -2.5453, 14.1215], [14.0173, -4.1009, 10.1855], [15.7634, -1.9788, 10.9125], [5.2304, 1.2272, 12.108], [13.9682, -0.8828, 12.7782], [3.4109, 1.4817, 14.3702], [15.6623, -2.6896, 14.0091], [6.9962, 2.3739, 10.2188], [8.7441, 4.4825, 10.9032], [8.7442, 1.1467, 12.0539], [17.5079, -0.9149, 12.8518], [7.0102, 1.491, 14.3509], [8.7432, 3.7987, 14.0071], [10.4961, 2.3718, 10.2019], [12.2402, 4.4958, 10.8941], [12.2468, 1.2436, 12.1021], [10.4677, 5.5643, 12.8228], [10.4459, 1.5071, 14.3497], [12.2636, 3.7437, 13.9126], [14.0014, 2.3764, 10.2031], [5.2756, -2.0237, 10.8896], [15.7628, 1.1427, 12.0463], [3.5495, -0.9352, 12.7736], [14.0673, 1.5106, 14.3522], [5.2542, -2.6601, 14.0496], [7.0212, -4.1124, 10.2115], [8.7461, -1.9599, 10.9012], [8.7645, -5.2404, 12.1342], [6.9765, -0.9104, 12.8228], [17.444, 1.4972, 14.3549], [8.7678, -2.7086, 13.9332]]}}}}, "for reference, copper's adatom on (111), calculated alike": {"migration barrier, eV": {"r²SCAN": 0.05, "PBEsol": 0.05, "RPBE": 0.05}, "activation energy, with its formation, eV": {"r²SCAN": 0.94, "PBEsol": 0.99, "RPBE": 0.75}}, "doubts": ["Some of these results are doubtful; see the notes after them."], "notes_on_the_results": {"doubts": ["The crystal distorts easily: one vacancy or antisite can shift half of the bulk cell's atoms by about 0.08 Å or more, so its defects' energies and entropies may depend on the cell more than most crystals' do.", "The perfect crystal is close to unstable: its cell's softest vibration, of 0.4 THz, goes to 0.8i THz when its lengths grow by 1%. So its harmonic entropies and prefactors, and the numbers of defects and rates that rest on them, may be off tenfold or more."]}, "run_times": ["r²SCAN relaxation of the crystal, and its stresses in each functional, in the DFT code (9 atoms): 95 s on 16 vCPUs (AMD EPYC).", "r²SCAN relaxation of the clean face in the DFT code (15 atoms): 15 s on 16 vCPUs (AMD EPYC).", "r²SCAN relaxation (90 atoms): 59 s on 16 vCPUs (AMD EPYC 9755).", "r²SCAN single point, with a search for lower electronic states, in the DFT code, 6 runs (90 to 91 atoms): 23 to 30 s each on one H100.", "PBEsol single point, with a search for lower electronic states, in the DFT code, 5 runs (90 to 91 atoms): 15 to 23 s each on one H100.", "RPBE single point, with a search for lower electronic states, in the DFT code, 6 runs (90 to 91 atoms): 17 to 20 s each on one H100.", "r²SCAN vibrations in the DFT code (90 atoms): 53 s on one H100.", "search for forms and paths on a learned potential (91 atoms): 1,059 s on 16 vCPUs (Intel Xeon).", "r²SCAN single points on proposed structures in the DFT code, 4 runs (91 atoms): 15 to 19 s each on one H100.", "r²SCAN relaxation, 7 runs (91 atoms): 10 to 14 s each on one H100.", "r²SCAN climbing-image elastic band in the DFT code, 8 runs (91 atoms): 16 to 33 s each on one H100.", "r²SCAN single point, with a search for lower electronic states, in the DFT code, 5 runs (91 atoms): 610 to 1,110 s each on 16 vCPUs (AMD EPYC 9755, Intel Xeon, Intel Xeon 6975P-C).", "PBEsol single point, with a search for lower electronic states, in the DFT code, 6 runs (91 atoms): 193 to 301 s each on 16 vCPUs (AMD EPYC, Intel Xeon).", "RPBE single point, with a search for lower electronic states, in the DFT code, 5 runs (91 atoms): 222 to 576 s each on 16 vCPUs (Intel Xeon, Intel Xeon 6975P-C, Intel Xeon Platinum 8259CL).", "r²SCAN vibrations, for some of the atoms, in the DFT code, 12 runs (91 atoms): 93 to 123 s each on one H100."]}